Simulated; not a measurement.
{"formula": "BiCuOS", "space_group": "P4/nmm", "property": "lattice thermal conductivity", "of": {"temperature_K": 300}, "method": {"name": "the phonons' Boltzmann equation with three-phonon, four-phonon and isotope scattering, and wave-like tunnelling between branches, on forces from r²SCAN", "program": "The DFT code, phono3py 4.13 and FourPhonon 1.3, with our own scripts for the force constants", "known_error": "In our tests near 300 K, some in PBEsol, crystals that were too anharmonic for this method or had imaginary modes came out at 0.3 to 4 times the measured value."}, "notes": ["The crystal is taken as perfectly ordered, and any mixing of its elements on one kind of site, as in a solid solution, would usually lower the conductivity, and greatly if their masses differ widely.", "Wavevectors q are in the reciprocal axes of the conventional cell.", "The vibrations are calculated without spin–orbit coupling, which can shift them with such heavy atoms.", "The remaining notes are on the crystal's structure and ground state.", "The ground state's two gaps alone don't show whether spin–orbit coupling has inverted the bands.", "r²SCAN puts Cu's and Ag's filled d levels too high, so such a compound's gap is typically 0.6 to 1.1 eV too narrow, and can close.", "With spin–orbit coupling a gap in r²SCAN is usually too narrow, unless the bands are inverted, so it needn't be nearer the real one than the gap without."], "caution": "Some of these results are doubtful; see the notes after them.", "structure": {"origin_choice": 2, "cell": {"a": 3.858, "c": 8.624}, "sites": [["Bi", "2c", 0.25, 0.25, 0.3525], ["Cu", "2a", 0.75, 0.25, 0], ["O", "2b", 0.75, 0.25, 0.5], ["S", "2c", 0.25, 0.25, 0.8353]], "relaxed_in": "r²SCAN", "starting_structure": "a calculated one, made by putting other elements into a structure from the Materials Project or the Crystallography Open Database and relaxing it with the learned potential PET-OMat"}, "values": {"conductivity_W_per_m_K": null}, "ground_state": {"method": "r²SCAN", "program": "dft", "energy_above_hull_meV_per_atom": 0, "magnetic_order": "none"}, "notes_on_the_results": {"notes": ["The conductivity isn't settled, since at 300 K the calculated widths of its phonons are on average 14.3% of their frequencies, and we trust this perturbation theory only up to 8%. Without four-phonon scattering, whose calculated rates are unsure once they are so high, the mean width would be 9.4%. The fitted force constants give no imaginary phonon.", "The solution itself came to 1.66 W/(m K), as a mean over directions. That and the figures below may be far off, and count as no values. In our tests, crystals that were too anharmonic mostly came out at 0.4 to 0.9 times their measured conductivities, but CuI at 4 times. The force constants were fitted to the forces in 90 randomly displaced supercells, with Born charges found by perturbation theory with r²SCAN.", "By direction, the solution came to 2.07 W/(m K) in the plane of a and b, and 0.82 along c.", "The heat capacity is 2.36 MJ/(m³ K). In displacements as large as classical thermal motion's, the cubic forces are 21% of the harmonic ones. The strongest bonds set that figure, which says little of a loosely held atom. Over all the modes, most of which carry little heat, the phonons' widths are on average 14.3% of their frequencies, and would be 9.4% without four-phonon scattering. Four-phonon collisions make 18% of the scattering of those that carry the heat.", "Half of the heat is carried by phonons below 47 cm⁻¹, and nine tenths below 364, in a spectrum that reaches 515. Half is carried by free paths of over 5.8 nm, in modes that hold 3.0% of the heat capacity. Half is carried by phonons that are faster than 2.2 km/s, and half by those that live longer than 4.4 ps. These medians follow whichever modes still carry the heat, so more scattering can raise them. Those figures are of the mean over directions. In the worst one, half of the heat is carried by modes that hold 0.03% of the heat capacity, and the carriers' velocities have a median component that way of 1.7 km/s, and their lifetimes a median of 22 ps. In the best, those are 2.5%, 1.9 km/s and 2.8 ps.", "By frequency, in steps of 50 cm⁻¹ from zero, the shares of the heat are 52, 14, 5, 2, 2, 4, 10, 6 and 4%, with 2% above 450. By branch, counted from the lowest at each wavevector, the first 6 carry 19, 15, 25, 3, 1 and 1%, and the other 18 together 37%.", "These are the 8 modes with the largest shares of the heat on this mesh of 1,183 wavevectors, each with its number of equivalent wavevectors, its frequency, speed and lifetime, and their joint share: branch 3 at q = (1/13, 0, 0), ×4, 29 cm⁻¹, 4.3 km/s, 27 ps, 7.9%; branch 3 at q = (0, 0, 1/7), ×2, 21 cm⁻¹, 3.6 km/s, 73 ps, 5.8%; branch 3 at q = (1/13, 0, 1/7), ×8, 34 cm⁻¹, 3.5 km/s, 13 ps, 4.1%; branch 1 at q = (1/13, 0, 1/7), ×8, 17 cm⁻¹, 1.9 km/s, 24 ps, 2.1%; branch 3 at q = (1/13, 1/13, 0), ×4, 41 cm⁻¹, 4.0 km/s, 10.0 ps, 2.0%; branch 3 at q = (1/13, 1/13, 1/7), ×8, 43 cm⁻¹, 3.3 km/s, 7.6 ps, 1.9%; branch 1 at q = (1/13, 0, 0), ×4, 13 cm⁻¹, 1.9 km/s, 31 ps, 1.8%; branch 2 at q = (1/13, 0, 0), ×4, 15 cm⁻¹, 2.1 km/s, 15 ps, 1.1%. The modes nearest Γ also stand for the longer waves that the mesh misses, so their shares, and those of the lowest frequencies, depend on the mesh. The four-phonon rates are sampled at random, so the lifetime and share of a mode that is scattered mostly that way can be far off.", "It would be 25% higher without four-phonon scattering, the same with one isotope of each element, and 1% lower by relaxation times, which treat every collision as resisting the flow. Tunnelling between modes gives 17% of it, or 0.28 W/(m K), which is left out of the shares of the heat above. Our own correction for the longest sound waves, which phono3py's mesh samples poorly, gives 9% of the conductivity. In grains of 100 nm, whose walls scatter every phonon, it is 1.41 W/(m K), or 85% as much. That includes 0.28 W/(m K) of tunnelling, which was calculated again with the walls' scattering added to the modes' widths. Of the heat in those grains, tunnelling aside, half is carried below 59 cm⁻¹ and nine tenths below 376, and the lowest three branches carry 49%. With tunnelling, the conductivity within such a grain is 1.83 W/(m K) along a, 1.83 along b and 0.56 along c. Tunnelling isn't calculated again for the mean values without four-phonon scattering and with one isotope of each element, but is held at 0.28 W/(m K).", "By the fitted force constants, the lowest optical mode at Γ is 42 cm⁻¹, moving the atoms mostly perpendicular to c, with 50% of its kinetic energy on Cu, 31% on Bi and 19% on S; and the lowest mode of the waves that double the cell, at Z, is 21 cm⁻¹, moving the atoms mostly perpendicular to c, with 96% of its kinetic energy on Bi. Under 40 cm⁻¹ the fit can be off by tens of cm⁻¹, and can hide a weak instability. A mode can be low because its atoms are heavy, so these shares needn't show which atom is held most loosely.", "At 300 K its phonons are strongly damped. Heat then also shifts their frequencies, which is left out, and can change the value by a third or more.", "A separate calculation of its harmonic spectrum, by frozen waves, found no imaginary mode at its own wavevectors."]}, "run_times": {"this_property": ["Drawing of randomly displaced supercells: 1 s on 4 vCPUs (Intel Xeon).", "r²SCAN single point, 80 runs: from 16 s (24 atoms, 12 k-points) to 42 s (40 atoms, 10 k-points) on 4 vCPUs (AMD EPYC), summing to 40 min.", "r²SCAN single point, 14 runs: from 10 s (40 atoms, 12 k-points) to 31 s (40 atoms, 3×3×3 k-mesh) on 16 vCPUs (AMD EPYC), summing to 3.6 min.", "r²SCAN DFPT permittivity and Born charges with their ground state (8 atoms, 192 k-points, further k-points of its own for the field's response): 27 s on 16 vCPUs (AMD EPYC).", "phono3py and FourPhonon, phonon Boltzmann transport with three-phonon scattering and randomly sampled four-phonon processes, after a fit of force constants to given forces (8 atoms, 1,183 three-phonon q-points): 2.5 min on 16 vCPUs (Intel Xeon).", "Together these used 4.4 vCPU-hours."]}}